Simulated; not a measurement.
{"step": "CH2C* → CHC* + H*", "face": "TaSi₂(10-12)", "about": "Part of a network of reactions for the thermal atomic layer deposition of TaSi2 on itself. The slab was cut from the crystal at rev-vdW-DF2's lattice (a = 4.800, c = 6.586 Å), and is 7.6 Å thick, with its lowest 52% of atoms held and Si outermost. In rev-vdW-DF2 it had the lowest surface energy of 24 endings of 6 low-index faces that aren't polar, each in its smallest cell, at chemical potentials midway between those of the film's equilibria with its two neighbouring solids. In rev-vdW-DF2's tests of this slab with Cl, CO and an adatom, a finer k-mesh than the energies' moved an energy of adsorption by up to 0.009 eV (0.6%), a wider cell (where the site was the same) by 0.01 eV (0.7%), and more held layers by 0.06 eV (3.8%), where the percentages are of those energies' mean size.", "method": "Plane-wave PAW DFT in our DFT code. rev-vdW-DF2 made the structures and vibrations, from starts that learned potentials proposed, and r²SCAN+rVV10, optB88-vdW and RPBE are single points on those structures. optB88-vdW is close kin to rev-vdW-DF2, so their agreement shows little, and RPBE has no dispersion, so it binds large fragments too weakly. A star marks what is adsorbed. Each fragment is alone in its cell on a clean face, where a film that grows is crowded and rough. Energies are electronic, with no zero-point energy unless they say so. The slab is Ta27Si60, with its lowest 45 atoms held, in a cell of 1.53 nm² by 22.5 Å, with a dipole correction. Its k-mesh is 2×2 shifted for structures and 3×3 shifted for energies, which are extrapolated from a Gaussian smearing of 0.2 eV. Each energy had a search for lower electronic states. rev-vdW-DF2's also tested for a magnet, and the other methods have spin only where it found one. Wavenumbers are with the slab held still, so by the reduced mass the stretch of a bond to one of its atoms is too low, by up to about half where that atom is much the lighter. Reactants and products are each at their lowest found, and apart, from runs that aren't among those timed here. Atoms count as bonded within 1.22 times the sum of their covalent radii plus 0.1 Å, and hollows of different stacking aren't told apart.", "search": "The learned potential PET-MAD began 18 scans and 40 guesses with the bonds half made, and refined the lowest, which it also tried at 24 other places. Another learned potential climbed from 32 copies of the lowest tops. DFT tried 2 of the lowest paths, and a lower one may exist. Moves between sites and conformers are taken to be faster than the step. One calculator jumped between all these structures, which is the likely cause of any warning on its trajectory's energy.", "known_errors": ["Against 15 barriers of small molecules on Ru, Rh, Ir and NiAl, derived from measurements (three are those of functionals that match molecular beams, one of them RPBE), the mean absolute error was 0.41 eV (46% of the mean size) in rev-vdW-DF2, 0.50 (55%) in r²SCAN+rVV10, 0.35 (39%) in optB88-vdW and 0.16 (18%) in RPBE. On average rev-vdW-DF2 put the 7 from the gas 0.56 eV (77%) too low, the 5 splittings on the surface 0.29 eV (31%) too low and the 3 recombinations 0.28 eV (22%) too high. In rev-vdW-DF2, 29 differences between them of over 0.2 eV (0.87 on average) were 58% off, and 86% had the right sign. So rev-vdW-DF2 missed our pass mark (0.2 eV and 25%, with differences under 50% off and 85% right in sign). RPBE met it. Trends between faces are barely tested. No measured case had a halogen, a precursor or a large ligand, or was on Mo or a silicide.", "A random 162 steps were searched again on PET-MAD alone, about three times as hard and from another seed. In rev-vdW-DF2 its top was over 0.1 eV lower (about 14% of a typical barrier) in 24, and that much higher in 11. Only 10 of the lower ones were converged saddles that lead to the products, and those were at most 0.5 eV lower.", "As a test of the program alone, VASP made r²SCAN+rVV10 single points on the same structures for 1099 steps of smaller fragments without spin. Its barriers differed from our DFT code's by a mean 0.004 eV (0.6% of their mean size), and by at most 0.03."], "outcome": "The top is a saddle that was converged on DFT's forces, with a negative curvature along its mode. DFT relaxations from its two sides gave the structures before and after it. Those could stop at 0.05 eV/Å, so either may be a shelf and no true minimum.", "top_above_the_reactants_eV": {"rev-vdW-DF2": 1.13, "r²SCAN+rVV10": 1.16, "optB88-vdW": 1.12, "RPBE": 1.19, "range": "0.07 eV, 6% of their mean size (0.04 eV without RPBE)"}, "reaction_energy_eV": {"rev-vdW-DF2": -0.01, "r²SCAN+rVV10": -0.11, "optB88-vdW": -0.02, "RPBE": 0.03, "range": "0.14 eV, of values near zero (0.10 eV without RPBE)", "signs": "too near zero to tell"}, "rates": {"about": "By transition-state theory, at kT/h over the highest in free energy of the top and the two sides, with no tunnelling, diffusion or count of equivalent paths. Where two fragments meet, a constant is per site, and is to be multiplied by both coverages. The adsorbate's atoms vibrate harmonically on a rigid slab, with imaginary modes and those under 50 cm⁻¹ raised to that, which understates the entropy of what is loosely bound.", "°C": [200, 300, 400], "forward": {"rev-vdW-DF2_zero_point_change_to_the_top_eV": -0.19, "rev-vdW-DF2_prefactor_over_the_top_at_300_°C_per_s": "1.2e+13", "log10_rate_constant_per_s": {"rev-vdW-DF2": [2.9, 4.7, 6.1], "r²SCAN+rVV10": [2.6, 4.5, 5.9], "optB88-vdW": [3.1, 4.9, 6.2], "RPBE": [2.3, 4.3, 5.7], "range": [0.8, 0.6, 0.5], "range_without_RPBE": [0.5, 0.4, 0.3]}}, "backward": {"rev-vdW-DF2_zero_point_change_to_the_top_eV": -0.09, "rev-vdW-DF2_prefactor_over_the_top_at_300_°C_per_s": "2.5e+13", "log10_rate_constant_per_s": {"rev-vdW-DF2": [2.0, 4.1, 5.6], "r²SCAN+rVV10": [0.7, 3.0, 4.7], "optB88-vdW": [2.1, 4.2, 5.6], "RPBE": [1.9, 4.0, 5.5], "range": [1.4, 1.2, 0.9], "range_without_RPBE": [1.4, 1.2, 0.9]}}}, "in_rev-vdW-DF2": {"apart": {"CH2C*": "C to 1 Si and 2 Ta; C to 1 Ta", "CHC*": "C to 2 Si and 1 Ta; C to 1 Si and 1 Ta", "H*": "H to 1 Si and 1 Ta"}, "along_the_path": {"before": {"eV_against_the_top_on_the_structures_mesh": -1.12, "parting_C2–H4_Å": 1.1, "bonded": "C to 1 Si and 2 Ta; C to 1 Ta"}, "top": {"eV_against_the_top_on_the_structures_mesh": 0.0, "parting_C2–H4_Å": 1.58, "bonded": "C to 1 Si and 2 Ta; C to 1 Ta; H to 1 Si and 1 Ta"}, "after": {"eV_against_the_top_on_the_structures_mesh": -0.44, "parting_C2–H4_Å": 2.86, "bonded": "C to 1 Si and 2 Ta; C to 1 Ta; H to 1 Si"}}, "at_the_top": {"bonds_to_the_slab_Å": {"C1–Si(s)": [1.94], "C1–Ta(s)": [2.18, 2.38], "C2–Ta(s)": [2.19], "H4–Si(s)": [1.9], "H4–Ta(s)": [1.96]}, "own_bonds_Å": {"C1–C2": 1.34, "C2–H3": 1.09}, "bader_charge_e": -1.48, "bader_charges_e": {"C1": -1.05, "C2": -0.34, "H3": 0.1, "H4": -0.19}, "work_function_eV": {"clean": 4.94, "with_it": 4.69}, "d_band_centre_of_the_bonded_atoms_when_clean_eV": 0.59, "largest_move_of_a_slab_atom_Å": 1.05, "wavenumbers_cm-1": "974i 208 306 382 420 482 662 740 955 1337 1442 3092", "structure_Å": "C1 0.00 0.00 0.09; C2 1.10 -0.14 0.83; H3 1.30 -0.39 1.87; H4 2.14 1.00 0.50; Ta(s) -1.01 1.04 -1.54; Ta(s) 2.03 -0.06 -1.15; Si(s) -1.38 -1.35 -0.10; Si(s) 2.89 2.48 -0.44"}}, "notes_on_the_results": {"doubts": ["The top moves an atom of the slab by 1.05 Å, so it doesn't simply lie on the face as that was cut."]}, "run_times": ["a search for a fragment's poses with the learned potential PET-MAD (91 atoms): 266 s on 16 vCPUs (Intel Xeon).", "a search for a step's saddles with the learned potential PET-MAD (91 atoms): 827 s on 16 vCPUs (AMD EPYC).", "rev-vdW-DF2 search for a saddle and its ends in our DFT code, with the learned potential PET-MAD choosing the steps (91 atoms): 2,192 s on 16 vCPUs (Intel Xeon).", "rev-vdW-DF2 relaxation of a slab in our DFT code (87 atoms): 36 s on 16 vCPUs (AMD EPYC).", "rev-vdW-DF2 single point on a slab in our DFT code, with a search for lower electronic states, 3 runs (87 to 91 atoms): 24 to 279 s each on 16 vCPUs (AMD EPYC).", "r²SCAN+rVV10 single point on a slab in our DFT code, with a search for lower electronic states, 2 runs (87 to 91 atoms): 109 to 180 s each on 16 vCPUs (AMD EPYC).", "optB88-vdW single point on a slab in our DFT code, with a search for lower electronic states, 2 runs (87 to 91 atoms): 45 to 93 s each on 16 vCPUs (AMD EPYC, Intel Xeon).", "RPBE single point on a slab in our DFT code, with a search for lower electronic states, 2 runs (87 to 91 atoms): 39 to 92 s each on 16 vCPUs (AMD EPYC, Intel Xeon).", "searches for saddles and their ends with a learned potential, and not DFT (91 atoms): 15 s on one shared H100.", "rev-vdW-DF2 force constants of an adsorbate by finite differences in our DFT code (91 atoms): 512 s on 16 vCPUs (AMD EPYC)."]}